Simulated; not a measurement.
{"title": "Ligand exchange on a hydrogen-ended face, on Si(100)-(2×1), with one H on each dimer atom: Mg(EtCp)₂ binds at Si–H and loses EtCp as EtCpH", "sort": "ligand exchange on a hydrogen-ended face", "process": "Steps of this sort occur in a precursor's half-cycle of atomic layer deposition. These molecules and this surface are one of many combinations that were calculated for comparison, and need not be a working process.", "equation": "Si–H* + Mg(EtCp)₂ → Si–Mg(EtCp)* + EtCpH", "notation": "A star marks what is bound to the surface. EtCp is ethylcyclopentadienyl.", "surface": "Si(100)-(2×1), with one H on each dimer atom", "molecules": ["Mg(EtCp)₂, bis(ethylcyclopentadienyl)magnesium", "EtCpH, 1-ethylcyclopentadiene"], "series": [{"series": "on several surfaces: Mg(EtCp)₂ binds at X–H and loses EtCp as EtCpH", "what_changes": "the surface", "here": "Si(100)-(2×1), with one H on each dimer atom"}, {"series": "on Si(100)-(2×1), with one H on each dimer atom: M(EtCp)₂ binds at Si–H and loses EtCp as EtCpH", "what_changes": "the central atom M", "here": "Mg"}, {"series": "on Si(100)-(2×1), with one H on each dimer atom: MgL₂ binds at Si–H and loses L as HL", "what_changes": "the ligand L", "here": "EtCp"}], "method": {"slab": "The slab was cut from the bulk crystal, with 7 atomic layers and an H-capped back. The lowest 2 layers and their H are held. The cell has r²SCAN+rVV10's own lattice constants. This is the flat monohydride, whereas a wafer that was last cleaned in HF is rougher and richer in H. For this record DFT relaxed all but the 32 held atoms of the slab's 80 (Si₅₆H₂₄), in a periodic cell of 10.87 by 10.87 Å at 90° (1.18 nm²) that is 30 Å high. Any DFT that went into making the slab beforehand, as for its lattice constants, was done in our DFT code, another plane-wave PAW code.", "dft": "Plane-wave PAW DFT in VASP 6.6.1, with a cutoff of 500 eV, a 2×2 mesh of k-points shifted from Γ by 0.5 and 0.5 of a step, Gaussian smearing of 0.01 eV and a dipole correction. Each gas is one molecule in a box, at the same cutoff. The PAW datasets are VASP's C_GW_new, H_GW, Mg and Si, whose projectors are applied in real space on slabs. Structures were converged on r²SCAN+rVV10's own forces, to 0.03 eV/Å unless a doubt says otherwise, by our optimiser, in which a learned potential only chooses the next point. Each energy is then a single point from a fresh start, with its total moment held at a whole number. Where a closed shell on a slab had orbitals that polarise easily, or a narrow gap, a start with opposed moments was tried too, and a triplet if that won, if the gap was narrow or, in r²SCAN+rVV10, if one atom had filled and empty levels close together. A molecule with a small gap was tried at other total moments. Other methods began from r²SCAN+rVV10's moments, and on a slab kept an open shell's total. The lowest state is given, and that search can miss a lower one. The values in HSE06-D3(BJ), rev-vdW-DF2 and RPBE are such single points on r²SCAN+rVV10's structures, and not those methods' own minima or saddles. RPBE has no dispersion term, so can put a state that dispersion binds, as it does a large adsorbed molecule, far too high. Short launches in RPBE start each run, seed its spins, and print the charges of r²SCAN+rVV10's orbitals, which they then hold still. Their energies and forces, of which VASP can warn, aren't used.", "search": "Paths were searched with the potential PET-MAD (PET-MAD-S 1.6, learned from r²SCAN without spin), with D3(BJ) added. From 2 choices of reacting atoms it relaxed 253 poses with the bonds half made, tried to climb from 34 of them to saddles, and drove the bonds from 20 other starts, and found 53 paths, repeats included. A second learned potential made 143 further searches for saddles and relaxed 200 poses of the adsorbed gas. The path that is given began as the second potential's proposal. 10 of the lowest paths were then tried in DFT. The record gives one that runs downhill from the gas if there is one, and otherwise the lowest, preferring those without side reactions. Each saddle has a negative curvature in DFT, and was followed down on both sides. A lower path, or another reaction altogether, may exist. Any barrier between the gas and the path's start wasn't searched for in DFT.", "clusters": "A value “on a cluster” is the slab's in HSE06-D3(BJ), plus the named method's less HSE06-D3(BJ)'s on C14H28MgSi4, which is cut from each structure around the reacting atoms, with H on its 8 cut bonds. A gas is its own cluster. Those runs are PySCF's, all-electron and scalar-relativistic (X2C), with density fitting and no counterpoise correction. The functionals are in x2c-TZVPPall with added diffuse functions, and the VV10 and rVV10 terms are evaluated on densities that were converged without them. Whatever the cluster leaves out, such as most of a molecule's binding by dispersion, stays the hybrid's. As a test of the cut, the change from r²SCAN+rVV10 to HSE06-D3(BJ) in the barrier differs by 0.02 eV between cluster and slab, or 2% of that value. In six other cases, ωB97M-V's values on a cluster lay a mean 0.07 eV (6%) from its values on the whole slab in our DFT code, mostly binding more, and 0.19 eV (25%) for one adsorption.", "zero_point_terms": "They are harmonic, from the vibrations of 19 atoms at and around the reacting bonds, with all the others held. Each is for r²SCAN+rVV10's own states, and needn't suit a method whose value is between others. None is given for a value whose free molecule isn't wholly among those atoms. DFT's are from central differences of 0.03 Å, which soften the turning of an X–H, so that a free H₂'s or HF's reads up to about 200i cm⁻¹. "}, "known_errors": ["This sort of step hasn't been checked against measurements. Where 17 of our saddles' energies from the gas were set against experiments, mostly for small molecules on silicon and metals, r²SCAN+rVV10 was off by 0.38 eV on average (70% of their mean size), and too low in 16. On the same structures the error was 0.30 eV (55%) in rev-vdW-DF2, 0.28 eV (51%) in RPBE. These checks, and any counts of repeated searches, are from calculations in our DFT code, another code. On our DFT code's structures for 81 cases, VASP's barriers and energies differed from that code's by a mean 0.016 eV in r²SCAN+rVV10 (1.4% of their mean size), by 0.009 eV or less in HSE06-D3(BJ) and RPBE (under 1%), and by 0.031 eV in rev-vdW-DF2 (3%). In the 38 quickest of 64 cases that were repeated whole, r²SCAN+rVV10's values differed by a median 0.013 eV (1%). But three of those searches ended with another path or site, and had values up to fourfold, or 1.5 eV, apart.", "In 97 random steps of this kind, searched with one potential, a second search with twice the tries found a path more than 0.1 eV lower, or one with no barrier, in 16, where barriers averaged 0.9 eV. Three slower ones hadn't ended, and neither search can find a mechanism that wasn't among its routes.", "In our DFT code, a finer k-mesh moved barriers and reaction energies by under 0.01 eV on average (under 1%), and by 0.17 eV at most.", "Energies are electronic ones, extrapolated to no smearing, with no zero-point, thermal or entropy terms and no spin–orbit coupling. They hold for this slab and coverage, and the slab's size wasn't varied for this case."], "reacting_bonds": {"site_and_mechanism": "at a SiH bonded to three Si, with that group's own hydrogen", "bonds_to_form": ["H79–C82", "Mg81–Si55"], "bonds_to_break": ["Si55–H79"], "bonds_free_to_break_or_stay": ["Mg81–C82", "Mg81–C83", "Mg81–C86", "Mg81–C87", "Mg81–C88"]}, "outcome": "One saddle was found on the path.", "values": [{"quantity": "barrier", "definition": "The energy of the saddle less that of the adsorbed complex. The path itself starts 0.09 eV above the latter, and no barrier between those two was calculated.", "eV": {"r²SCAN+rVV10": 1.31, "HSE06-D3(BJ)": 1.26, "rev-vdW-DF2": 1.2, "RPBE": 1.6, "ωB97M-V on a cluster": 1.59}, "agreement": "The slab's 3 methods with dispersion span 0.11 eV, or 8% of r²SCAN+rVV10's value.", "zero_point_term_to_add_eV": {"r²SCAN+rVV10": -0.07}}, {"quantity": "saddle's energy from the gas", "definition": "The energy of the saddle less that of the reactants apart. It's negative where the saddle lies below the gas's level.", "eV": {"r²SCAN+rVV10": 0.6, "HSE06-D3(BJ)": 0.41, "rev-vdW-DF2": 0.46, "RPBE": 2.09, "ωB97M-V on a cluster": 0.77}, "agreement": "The slab's 3 methods with dispersion agree on the sign, and span 0.19 eV, or 32% of r²SCAN+rVV10's value. RPBE, without dispersion, has the same sign as r²SCAN+rVV10."}, {"quantity": "reverse barrier", "definition": "The energy of the saddle less that of the path's end.", "eV": {"r²SCAN+rVV10": 0.61, "HSE06-D3(BJ)": 0.73, "rev-vdW-DF2": 0.63, "RPBE": 0.9, "ωB97M-V on a cluster": 0.93}, "agreement": "The slab's 3 methods with dispersion span 0.12 eV, or 20% of r²SCAN+rVV10's value.", "zero_point_term_to_add_eV": {"r²SCAN+rVV10": -0.15}}, {"quantity": "largest rise", "definition": "Each method's own largest rise from one state to a later one, between the reactants and the products, among the states that it calculated. In r²SCAN+rVV10 it's from the adsorbed complex to the saddle.", "eV": {"r²SCAN+rVV10": 1.31, "HSE06-D3(BJ)": 1.26, "rev-vdW-DF2": 1.2, "RPBE": 2.09, "ωB97M-V on a cluster": 1.59}, "agreement": "The slab's 3 methods with dispersion span 0.11 eV, or 8% of r²SCAN+rVV10's value.", "zero_point_term_to_add_eV": {"r²SCAN+rVV10": -0.07}}, {"quantity": "adsorption energy", "definition": "The energy of the adsorbed complex less that of the reactants apart. It's negative where the gas binds, before it reacts. Only places near the reacting sites were searched.", "eV": {"r²SCAN+rVV10": -0.71, "HSE06-D3(BJ)": -0.85, "rev-vdW-DF2": -0.73, "RPBE": 0.49, "ωB97M-V on a cluster": -0.81}, "agreement": "The slab's 3 methods with dispersion agree on the sign, and span 0.14 eV, or 20% of r²SCAN+rVV10's value. RPBE, without dispersion, has the opposite sign to r²SCAN+rVV10."}, {"quantity": "reaction energy", "definition": "The energy of the products apart less that of the reactants apart. It's negative where the step releases energy. The surface after was relaxed from this path's end, and may not be in its lowest form.", "eV": {"r²SCAN+rVV10": 0.58, "HSE06-D3(BJ)": 0.31, "rev-vdW-DF2": 0.4, "RPBE": 0.5, "ωB97M-V on a cluster": 0.45}, "agreement": "The slab's 3 methods with dispersion agree on the sign, and span 0.27 eV, or 47% of r²SCAN+rVV10's value. RPBE, without dispersion, has the same sign as r²SCAN+rVV10."}, {"quantity": "reaction energy before anything leaves", "definition": "The energy of the path's end less that of the reactants apart.", "eV": {"r²SCAN+rVV10": -0.01, "HSE06-D3(BJ)": -0.32, "rev-vdW-DF2": -0.16, "RPBE": 1.19, "ωB97M-V on a cluster": -0.16}, "agreement": "The slab's 3 methods with dispersion agree on the sign, and span 0.31 eV."}, {"quantity": "desorption energy of what leaves", "definition": "The energy of the products apart less that of the path's end. It includes the surface's relaxation afterwards, and no barrier to it was searched for.", "eV": {"r²SCAN+rVV10": 0.59, "HSE06-D3(BJ)": 0.63, "rev-vdW-DF2": 0.56, "RPBE": -0.69, "ωB97M-V on a cluster": 0.61}, "agreement": "The slab's 3 methods with dispersion agree on the sign, and span 0.07 eV, or 12% of r²SCAN+rVV10's value. RPBE, without dispersion, has the opposite sign to r²SCAN+rVV10."}], "rate_constants": {"about": "log₁₀ of rates in s⁻¹ over one saddle at one site, by harmonic transition-state theory. Each takes its method's energies, and r²SCAN+rVV10's quantum vibrations of the atoms that the zero-point terms cover, with those under 50 cm⁻¹ raised to that. The spread is that of the methods with dispersion. It isn't the whole error, since tunnelling, other paths, anharmonic motion and the other atoms' entropy are left out. None is given where a barrier is too low for the theory, or from a molecule that the method binds by under 3kT. They haven't been checked against measurements, and aren't rates of growth or etching.", "tables": [{"of": "From the adsorbed complex over the saddle. The molecule can desorb instead, so this doesn't rank gases by how readily they react.", "rates": [{"celsius": 100, "log10_per_second": {"r²SCAN+rVV10": -4.2, "HSE06-D3(BJ)": -3.6, "rev-vdW-DF2": -2.7, "RPBE": null, "ωB97M-V on a cluster": -7.9}, "spread_in_decades": 5.2}, {"celsius": 200, "log10_per_second": {"r²SCAN+rVV10": -0.6, "HSE06-D3(BJ)": -0.1, "rev-vdW-DF2": 0.6, "RPBE": null, "ωB97M-V on a cluster": -3.5}, "spread_in_decades": 4.1}, {"celsius": 300, "log10_per_second": {"r²SCAN+rVV10": 1.8, "HSE06-D3(BJ)": 2.1, "rev-vdW-DF2": 2.7, "RPBE": null, "ωB97M-V on a cluster": -0.7}, "spread_in_decades": 3.4}, {"celsius": 400, "log10_per_second": {"r²SCAN+rVV10": 3.4, "HSE06-D3(BJ)": 3.7, "rev-vdW-DF2": 4.2, "RPBE": null, "ωB97M-V on a cluster": 1.3}, "spread_in_decades": 2.9}]}, {"of": "Backwards from the path's end over the saddle. The molecule can desorb instead, so this doesn't rank gases by how readily they react.", "rates": [{"celsius": 100, "log10_per_second": {"r²SCAN+rVV10": 6.0, "HSE06-D3(BJ)": 4.3, "rev-vdW-DF2": 5.8, "RPBE": null, "ωB97M-V on a cluster": 1.6}, "spread_in_decades": 4.4}, {"celsius": 200, "log10_per_second": {"r²SCAN+rVV10": 7.3, "HSE06-D3(BJ)": 6.0, "rev-vdW-DF2": 7.2, "RPBE": null, "ωB97M-V on a cluster": 3.9}, "spread_in_decades": 3.4}, {"celsius": 300, "log10_per_second": {"r²SCAN+rVV10": 8.2, "HSE06-D3(BJ)": 7.1, "rev-vdW-DF2": 8.1, "RPBE": null, "ωB97M-V on a cluster": 5.4}, "spread_in_decades": 2.8}, {"celsius": 400, "log10_per_second": {"r²SCAN+rVV10": 8.9, "HSE06-D3(BJ)": 7.9, "rev-vdW-DF2": 8.8, "RPBE": null, "ωB97M-V on a cluster": 6.4}, "spread_in_decades": 2.5}]}]}, "notes": ["A separate search over sites and conformers found no product of this equation alone that lies more than 0.05 eV below this path's.", "HSE06-D3(BJ)'s exact exchange is on VASP's coarser grid (PRECFOCK = Fast). "], "states": {"about": "All of these are r²SCAN+rVV10's, unless a key names another method. An atom's number is its place in the cell, and a bonded neighbour is any atom within about 1.3 times the sum of the covalent radii, which at a saddle can be a mere contact. Energies count from the surface before the step, with any arriving gas far away. An imaginary wavenumber is from DFT's curvature along a direction that the optimiser's model gave, so its size is roughly a lower limit. Stiff vibrations are the harmonic ones above 1300 cm⁻¹, of the atoms around the reacting bonds alone. A slab's gap and edges are those of the whole thin slab at its k-points, surface states and underside included, so they aren't the material's own. Those points omit Γ, so they can overstate even the slab's gap, and serve only to compare states. Where a molecule has no bound empty level, its LUMO is a state of its box. The dipole is the whole cell's, and is positive where its positive end is on top. Bader's charges are left out where their basins were doubtful, and on a slab with covalent bonds between like atoms, where their signs can mislead. Hirshfeld's are on another scale, and are usually several times smaller. ", "in_order": [{"state": "the surface before the step", "is": "a minimum", "lengths_Å": {"Si55–H79": 1.49}, "stiff_vibrations_per_cm": [2152, 2159], "bonded_neighbours_Å": {"Si55": "H79 1.49, Si47 2.35, Si42 2.36, Si54 2.41", "H79": "Si55 1.49"}, "hirshfeld_charges_e": {"Si55": 0.07, "H79": -0.07}, "gap_eV": {"r²SCAN+rVV10": 1.69, "HSE06-D3(BJ)": 2.12}, "band_edges_from_the_vacuum_eV": {"r²SCAN+rVV10": {"highest_filled": -5.26, "lowest_empty": -3.56}, "HSE06-D3(BJ)": {"highest_filled": -5.5, "lowest_empty": -3.38}}, "dipole_e_Å": 0.04}, {"state": "the arriving gas", "is": "a molecule of MgC₁₄H₁₈", "lengths_Å": {"Mg81–C82": 2.32, "Mg81–C83": 2.33, "Mg81–C86": 2.31, "Mg81–C87": 2.31, "Mg81–C88": 2.31}, "bonded_neighbours_Å": {"Mg81": "10 C at 2.31 to 2.33", "C82": "H89 1.08, C88 1.42, C83 1.42, Mg81 2.32", "C83": "C82 1.42, C86 1.42, C84 1.50, Mg81 2.33", "C86": "H95 1.08, C87 1.42, C83 1.42, Mg81 2.31", "C87": "H96 1.08, C88 1.42, C86 1.42, Mg81 2.31", "C88": "H97 1.08, C87 1.42, C82 1.42, Mg81 2.31"}, "hirshfeld_charges_e": {"Mg81": 0.46, "C82": -0.1, "C83": -0.04, "C86": -0.1, "C87": -0.1, "C88": -0.1}, "homo_lumo_gap_eV": {"r²SCAN+rVV10": 4.95, "HSE06-D3(BJ)": 5.12}}, {"state": "the adsorbed complex", "is": "a minimum off the path, the lowest that was found with the gas whole, which may lie at another site", "energy_eV": -0.71, "lengths_Å": {"Mg81–C82": 2.32, "Mg81–C83": 2.34, "Mg81–C86": 2.32, "Mg81–C87": 2.31, "Mg81–C88": 2.31, "Mg81–H76": 3.34, "H93–H75": 2.36}, "bonded_neighbours_Å": {"H75": "Si51 1.49", "H76": "Si52 1.49", "Mg81": "10 C at 2.31 to 2.34", "C82": "H89 1.08, C88 1.42, C83 1.42, Mg81 2.32", "C83": "C82 1.42, C86 1.42, C84 1.50, Mg81 2.34", "C86": "H95 1.08, C87 1.42, C83 1.42, Mg81 2.32", "C87": "H96 1.08, C88 1.42, C86 1.42, Mg81 2.31", "C88": "H97 1.08, C87 1.42, C82 1.42, Mg81 2.31", "H93": "C85 1.09"}, "hirshfeld_charges_e": {"H75": -0.06, "H76": -0.06, "Mg81": 0.46, "C82": -0.1, "C83": -0.04, "C86": -0.1, "C87": -0.1, "C88": -0.09, "H93": 0.03}, "gap_eV": {"r²SCAN+rVV10": 1.68, "HSE06-D3(BJ)": 2.11}, "dipole_e_Å": 0.11}, {"state": "the path's start", "is": "a minimum", "energy_eV": -0.62, "lengths_Å": {"H79–C82": 2.8, "Mg81–Si55": 4.57, "Si55–H79": 1.49, "Mg81–C82": 2.31, "Mg81–C83": 2.35, "Mg81–C86": 2.34, "Mg81–C87": 2.31, "Mg81–C88": 2.3}}, {"state": "the saddle", "is": "a saddle", "energy_eV": 0.6, "lengths_Å": {"H79–C82": 1.45, "Mg81–Si55": 3.0, "Si55–H79": 1.78, "Mg81–C82": 3.12, "Mg81–C83": 2.85, "Mg81–C86": 2.33, "Mg81–C87": 2.42, "Mg81–C88": 2.98}, "angles_deg": {"Si55–H79–C82": 160, "Mg81–C82–H79": 48, "H79–Si55–Mg81": 53, "C82–Mg81–Si55": 63, "C83–Mg81–Si55": 83, "C86–Mg81–Si55": 109, "C87–Mg81–Si55": 100, "C88–Mg81–Si55": 73}, "imaginary_wavenumber_per_cm": 837, "bonded_neighbours_Å": {"Si55": "H79 1.78, Si47 2.39, Si42 2.40, Si54 2.41, Mg81 3.00", "H79": "Si55 1.78", "Mg81": "C102 2.32, C86 2.33, C103 2.33, C99 2.39, C104 2.39, C98 2.42, C87 2.42, Si55 3.00", "C82": "H89 1.09, C88 1.44, C83 1.44", "C83": "C86 1.39, C82 1.44, C84 1.49", "C86": "H95 1.08, C83 1.39, C87 1.45, Mg81 2.33", "C87": "H96 1.08, C88 1.38, C86 1.45, Mg81 2.42", "C88": "H97 1.08, C87 1.38, C82 1.44"}, "hirshfeld_charges_e": {"Si55": -0.01, "H79": -0.01, "Mg81": 0.45, "C82": -0.07, "C83": 0.0, "C86": -0.09, "C87": -0.08, "C88": -0.06}, "gap_eV": {"r²SCAN+rVV10": 1.68, "HSE06-D3(BJ)": 2.1}, "dipole_e_Å": 0.28}, {"state": "the path's end", "is": "a minimum", "energy_eV": -0.01, "lengths_Å": {"H79–C82": 1.1, "Mg81–Si55": 2.66, "Si55–H79": 3.19, "Mg81–C82": 3.23, "Mg81–C83": 3.78, "Mg81–C86": 3.6, "Mg81–C87": 2.86, "Mg81–C88": 2.52}, "bonded_neighbours_Å": {"Si55": "Si47 2.38, Si42 2.39, Si54 2.42, Mg81 2.66", "H79": "C82 1.10", "Mg81": "C98 2.34, C104 2.34, C103 2.36, C99 2.36, C102 2.37, C88 2.52, Si55 2.66", "C82": "H79 1.10, H89 1.10, C88 1.50, C83 1.50", "C83": "C86 1.36, C84 1.49, C82 1.50", "C86": "H95 1.08, C83 1.36, C87 1.45", "C87": "H96 1.08, C88 1.36, C86 1.45", "C88": "H97 1.08, C87 1.36, C82 1.50, Mg81 2.52"}, "hirshfeld_charges_e": {"Si55": -0.09, "H79": 0.04, "Mg81": 0.42, "C82": -0.07, "C83": 0.03, "C86": -0.06, "C87": -0.02, "C88": -0.07}, "gap_eV": {"r²SCAN+rVV10": 1.69, "HSE06-D3(BJ)": 2.11}, "dipole_e_Å": 0.56}, {"state": "the surface after the step", "is": "a minimum", "lengths_Å": {"Mg81–Si55": 2.54}, "stiff_vibrations_per_cm": [2131], "bonded_neighbours_Å": {"Si55": "Si47 2.36, Si42 2.36, Si54 2.42, Mg81 2.54", "Mg81": "C104 2.28, C103 2.29, C98 2.29, C102 2.30, C99 2.31, Si55 2.54"}, "hirshfeld_charges_e": {"Si55": -0.1, "Mg81": 0.43}, "gap_eV": {"r²SCAN+rVV10": 1.7, "HSE06-D3(BJ)": 2.13}, "band_edges_from_the_vacuum_eV": {"r²SCAN+rVV10": {"highest_filled": -4.89, "lowest_empty": -3.19}, "HSE06-D3(BJ)": {"highest_filled": -5.16, "lowest_empty": -3.03}}, "dipole_e_Å": 0.28}, {"state": "the leaving gas", "is": "a molecule of C₇H₁₀", "lengths_Å": {"H79–C82": 1.1}, "bonded_neighbours_Å": {"H79": "C82 1.10", "C82": "H89 1.10, H79 1.10, C88 1.50, C83 1.50", "C83": "C86 1.35, C84 1.49, C82 1.50", "C86": "H95 1.08, C83 1.35, C87 1.46", "C87": "H96 1.08, C88 1.35, C86 1.46", "C88": "H97 1.08, C87 1.35, C82 1.50"}, "hirshfeld_charges_e": {"H79": 0.05, "C82": -0.07, "C83": 0.0, "C86": -0.07, "C87": -0.06, "C88": -0.06}, "homo_lumo_gap_eV": {"r²SCAN+rVV10": 3.96, "HSE06-D3(BJ)": 4.77}}]}, "structures": {"about": "Positions in Å of the reacting groups and the atoms that hold them, with the vacuum along +z. The slab is periodic in its plane, so two bonded atoms may be printed a cell apart. The minima and saddles are r²SCAN+rVV10's.", "the path's start": "Si42 6.87 9.43 13.72; Si47 9.59 12.15 13.73; Si54 10.39 8.64 14.91; Si55 8.68 10.33 14.93; H79 8.32 10.67 16.33; Mg81 8.87 12.16 19.12; C82 6.91 12.49 17.94; C83 6.62 12.82 19.29; C84 5.57 12.17 20.14; C85 4.15 12.58 19.71; C86 7.43 13.93 19.64; C87 8.22 14.29 18.51; C88 7.89 13.40 17.45; H89 6.44 11.70 17.36; H90 5.73 12.45 21.19; H91 5.65 11.08 20.09; H92 3.40 12.11 20.34; H93 4.03 13.67 19.78; H94 3.96 12.29 18.67; H95 7.44 14.42 20.60; H96 8.93 15.10 18.46; H97 8.32 13.42 16.46; C98 9.58 10.55 20.62; C99 9.65 9.96 19.33; C100 8.91 8.73 18.86; C101 7.42 8.72 19.18; C102 10.60 10.70 18.57; C103 11.13 11.73 19.40; C104 10.50 11.64 20.66; H105 8.96 10.22 21.44; H106 9.05 8.63 17.78; H107 9.39 7.84 19.31; H108 6.91 9.54 18.68; H109 7.24 8.82 20.26; H110 6.96 7.78 18.86; H111 10.89 10.49 17.55; H112 11.88 12.45 19.10; H113 10.68 12.28 21.51", "the saddle": "Si42 6.94 9.45 13.79; Si47 9.58 12.11 13.78; Si54 10.39 8.59 14.89; Si55 8.74 10.32 15.12; H79 7.69 10.95 16.42; Mg81 9.55 10.89 17.95; C82 6.66 11.72 17.10; C83 6.73 11.01 18.35; C84 5.99 9.77 18.71; C85 4.49 9.86 18.45; C86 7.69 11.66 19.13; C87 8.17 12.82 18.41; C88 7.48 12.89 17.21; H89 5.86 11.59 16.37; H90 6.18 9.54 19.76; H91 6.39 8.92 18.14; H92 3.98 8.94 18.76; H93 4.04 10.69 18.99; H94 4.29 10.00 17.39; H95 7.94 11.40 20.15; H96 8.87 13.56 18.79; H97 7.63 13.64 16.44; C98 10.46 10.10 20.05; C99 10.84 9.20 19.03; C100 10.51 7.74 18.98; C101 9.03 7.46 18.71; C102 11.66 9.93 18.12; C103 11.76 11.27 18.58; C104 11.02 11.37 19.78; H105 9.83 9.85 20.90; H106 11.12 7.25 18.21; H107 10.79 7.27 19.93; H108 8.73 7.86 17.74; H109 8.40 7.94 19.47; H110 8.80 6.39 18.71; H111 12.17 9.51 17.26; H112 12.34 12.06 18.12; H113 10.90 12.26 20.38", "the path's end": "Si42 6.93 9.47 13.80; Si47 9.57 12.10 13.74; Si54 10.34 8.66 14.92; Si55 8.67 10.40 15.15; H79 6.01 9.95 16.86; Mg81 8.79 10.97 17.74; C82 5.58 10.61 17.62; C83 5.36 9.92 18.93; C84 4.68 8.61 19.08; C85 3.29 8.57 18.45; C86 5.93 10.67 19.91; C87 6.56 11.83 19.32; C88 6.42 11.80 17.97; H89 4.63 10.94 17.18; H90 4.62 8.35 20.14; H91 5.30 7.84 18.61; H92 2.82 7.59 18.59; H93 2.63 9.33 18.89; H94 3.33 8.76 17.37; H95 5.94 10.43 20.97; H96 7.05 12.62 19.89; H97 6.65 12.61 17.28; C98 9.41 10.47 19.94; C99 10.09 9.54 19.10; C100 9.89 8.05 19.11; C101 8.47 7.64 18.73; C102 10.98 10.28 18.30; C103 10.87 11.65 18.63; C104 9.89 11.77 19.65; H105 8.68 10.22 20.69; H106 10.60 7.59 18.42; H107 10.12 7.66 20.10; H108 8.22 7.96 17.71; H109 7.73 8.09 19.41; H110 8.33 6.55 18.77; H111 11.64 9.86 17.55; H112 11.44 12.46 18.20; H113 9.60 12.69 20.14"}, "run_times": ["search for the step's paths with the learned potential PET-MAD and D3(BJ) (113 atoms): 2,864 s on 16 vCPUs (AMD EPYC).", "first guesses at the step's saddles with the learned potential PET-MAD and D3(BJ) (113 atoms): 405 s on 16 vCPUs (AMD EPYC).", "searches for saddles and their ends with a learned potential, and not DFT, 3 runs (113 atoms): 13 to 104 s each on one shared H100.", "relaxations with a learned potential, and not DFT, 2 runs (96 to 113 atoms): 16 to 40 s each on one shared H100.", "checks of the proposed structures with the learned potential PET-MAD and D3(BJ), 2 runs (113 atoms): 75 to 243 s each on 8 vCPUs (AMD EPYC).", "search for the lowest product with the learned potential PET-MAD and D3(BJ) (113 atoms): 285 s on 16 vCPUs (Intel Xeon).", "single points of a molecule or a capped cluster in HSE06-D3(BJ), ωB97M-V, r²SCAN+rVV10, in a triple-zeta basis, in PySCF, 2 runs (14 to 17 atoms): 55 to 62 s each on 8 vCPUs (AMD EPYC, Intel Xeon).", "single points of a molecule or a capped cluster in HSE06-D3(BJ), ωB97M-V, r²SCAN+rVV10, in a triple-zeta basis, in PySCF, 2 runs (30 to 33 atoms): 250 to 285 s each on 16 vCPUs (AMD EPYC, Intel Xeon).", "single points of a molecule or a capped cluster in HSE06-D3(BJ), ωB97M-V, r²SCAN+rVV10, in a triple-zeta basis, in PySCF, 3 runs (47 atoms): 424 to 653 s each on 32 vCPUs (AMD EPYC, Intel Xeon)."]}